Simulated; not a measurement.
{"material": "ZrOs on ZnO(0001)", "family": "contacts to zinc oxide and gallium oxide", "design": {"semiconductor": "ZnO", "face": "(0001)", "contact": "ZrOs"}, "name": "ZrOs on ZnO(0001)", "semiconductor": "ZnO", "semiconductor_face": "(0001)", "contact": "ZrOs", "contact_structure": "relaxed from COD 1523503", "contact_space_group": "Pm-3m", "spin": "none, so any magnetic order is left out", "terminating_element": null, "segregated_element": null, "method": "Periodic cells of alternating semiconductor and contact, each with two interfaces and its own orientation of the contact, which takes the strain. The learned potential PET-MAD chose each cell's endings and arrangement. Our DFT code then relaxed all but the semiconductor's middle in r²SCAN (PAW, 480 eV). A barrier joins r²SCAN's Fermi level to the bulk's HSE06 band edges through the electrostatic potential in that middle, with spin–orbit coupling in the valence edge. It is the named face's, and the interface energy is the mean of that face's and the opposite one's. The interface energy is against the bulk semiconductor and the strained contact, whose strain energy is the learned potential's, at the chemical potentials given, which are in the middle of any range that is left free, and against the pure element for any added atoms. That with no reservoir has each cell at the potentials that favour it least, of those that the two crystals allow. A relaxation has settled once its forces are under 0.12 eV/Å and the next step promises under 0.03 eV, or once they are under 0.35 eV/Å and two steps have gained under 0.03 eV.", "check_against_measurements": {"summary": "This method failed its comparison with measurements on such contacts. Against published electron barriers of 28 contacts on ZnO and β-Ga₂O₃, it was 0.57 eV off (root mean square), and 0.28 eV too low on average. The difference between two contacts was 0.75 eV off, which is worse than the 0.25 eV of predicting none, as it makes barriers vary with the metal far more than measured ones do. Compounds and interface energies are unchecked. That comparison came before the search was made to favour stoichiometric faces, and a rerun of most of its cases was still worse than predicting none. The calculated gaps of ZnO and β-Ga₂O₃ are only 2.50 and 4.19 eV, against a measured 3.35 (as quoted in Allen's thesis, University of Canterbury, 2008) and 4.88 (as quoted by Mock et al., Physical Review B 96, 245205, 2017), so hole barriers are probably too low. So these values are this method's, and aren't known to be a real contact's.", "properties": {}}, "notes": ["on this polar face the barrier is rough, as the potential's slope in the semiconductor's middle is followed in a straight line to the face", "every interface is clean and at 0 K; the search lets the outer 3 to 4 Å of each crystal mix, which for a reactive metal can take up most or all of the contact, as that may be only 11 Å thick", "the search is short and can miss the lowest arrangement, and the barriers have no image lowering or band bending", "the k-mesh is shifted to leave out the zone's centre, so states at a band's very edge aren't sampled; a negative barrier means that the Fermi level lies in the band, and its size is rough", "VASP supplied the band edges' small steps from the k-mesh to the true extrema, and the spin–orbit shift", "in choosing the cells, any more or less O than a stoichiometric face has was priced at whichever end of the semiconductor's range of chemical potentials favours it least", "the search could add or remove outer atoms, so the element that meets the contact needn't be the one that usually ends this face"], "caution": "Some of these results are doubtful; see the notes after them.", "electron_barrier_eV": -0.83, "hole_barrier_eV": 3.33, "hse06_band_gap_eV": 2.5, "interface_energy_J_per_m2": -1.03, "interface_energy_with_no_reservoir_J_per_m2": 0.81, "values_are": "means over the cells", "cells_without_a_result": 0, "barrier_standard_error_eV": 0.27, "barrier_standard_error_is": "from the 0.27 eV by which such a contact's cells usually scatter", "chemical_potentials_against_the_elements_eV": {"Zn": -1.64, "O": -1.64, "Zr": -0.63, "Os": -0.63}, "cells": [{"contact_face": "(111)", "contact_strains_percent": [6.9, 6.9], "area_angstrom2": 63.6, "formula": "O63Os19Zn56Zr24", "electron_barrier_eV": -0.83, "hole_barrier_eV": 3.33, "interface_energy_J_per_m2": -1.03, "rough_electron_barrier_at_the_opposite_face_eV": 0.22, "k_mesh": [4, 4, 1], "largest_force_eV_per_angstrom": 0.11, "relaxation_settled": true, "thickest_mixed_layer_angstrom": 0.4, "contact_atoms": 43, "contact_atoms_over_3.6_angstrom_from_the_semiconductors": 24, "structure_from_the_learned_potential": {"lattice_angstrom": [[-1.619, 8.415, 0.0], [-6.478, -5.61, 0.0], [0.573, -1.053, 35.19]], "species": ["Os", "Os", "Os", "Zr", "Zr", "Zr", "Os", "Os", "O", "Zr", "O", "Zr", "Zr", "O", "O", "O", "O", "O", "O", "Zn", "Zn", "Zn", "Zn", "Zn", "Zn", "Zn", "O", "O", "O", "O", "O", "O", "O", "Zn", "Zn", "Zn", "Zn", "Zn", "Zn", "Zn", "O", "O", "O", "O", "O", "O", "O", "Zn", "Zn", "Zn", "Zn", "Zn", "Zn", "Zn", "O", "O", "O", "O", "O", "O", "O", "Zn", "Zn", "Zn", "Zn", "Zn", "Zn", "Zn", "O", "O", "O", "O", "O", "O", "O", "Zn", "Zn", "Zn", "Zn", "Zn", "Zn", "Zn", "O", "O", "O", "O", "O", "O", "O", "Zn", "Zn", "Zn", "Zn", "Zn", "Zn", "Zn", "O", "O", "O", "O", "O", "O", "O", "Zn", "Zn", "Zn", "Zn", "Zn", "Zn", "Zn", "Zn", "Zn", "Zn", "O", "O", "O", "O", "O", "Zn", "O", "Zn", "Zn", "O", "Zn", "O", "O", "Zr", "O", "O", "O", "Zr", "Zr", "O", "Os", "Os", "Zr", "Zr", "Zr", "Os", "Os", "Os", "Zr", "Zr", "Zr", "Os", "Os", "Os", "Zr", "Zr", "Zr", "Os", "Os", "Os", "Zr", "Zr", "Zr", "Os", "Os", "Os", "Zr", "Zr", "Zr"], "cartesian_positions_angstrom": [[-6.36, -2.506, -15.232], [-4.806, 2.222, -15.222], [-3.184, 6.878, -15.141], [-2.179, 1.248, -14.399], [-5.391, 5.097, -14.32], [-7.155, 0.183, -14.108], [-7.304, 3.051, -13.616], [-4.14, -0.541, -13.61], [-0.921, 1.076, -12.672], [-5.064, 1.973, -12.572], [-1.082, 4.814, -12.363], [-6.54, -2.554, -12.383], [-1.63, -0.908, -12.191], [-3.364, 5.837, -10.846], [-5.098, -2.761, -10.847], [-4.511, 2.972, -10.913], [-1.39, 2.779, -10.675], [-2.946, -0.064, -10.674], [-1.727, 8.087, -10.49], [-1.782, 4.702, -10.368], [-4.985, 4.785, -10.316], [-4.911, -0.609, -10.326], [-3.043, 1.856, -10.154], [-6.546, 1.434, -10.098], [-6.428, -4.06, -9.941], [-1.674, -1.059, -9.509], [-4.869, 4.7, -8.315], [-1.646, 4.717, -8.342], [-4.826, -0.905, -8.291], [-3.211, 1.888, -8.199], [-6.476, 1.856, -8.159], [-6.442, -3.773, -8.044], [-1.638, -0.951, -7.675], [-4.855, 2.832, -7.601], [-6.476, -0.049, -7.572], [-4.814, -2.746, -7.562], [-1.595, 2.853, -7.56], [-3.338, 0.075, -7.422], [-3.254, 5.471, -7.441], [-8.005, 2.791, -7.353], [-4.85, -2.789, -5.588], [-6.481, -0.014, -5.606], [-3.273, 0.032, -5.48], [-4.857, 2.812, -5.615], [0.027, -0.0, -5.422], [-1.612, 2.824, -5.588], [-3.248, 5.56, -5.502], [-6.474, -3.712, -4.902], [-1.604, 4.672, -4.887], [-4.876, -0.942, -4.889], [-6.435, 1.844, -4.896], [-1.638, -0.949, -4.916], [-3.235, 1.914, -4.9], [-4.892, 4.654, -4.892], [-6.478, -3.74, -2.929], [-1.619, 4.675, -2.929], [-4.858, -0.935, -2.929], [-6.478, 1.87, -2.929], [-1.619, -0.935, -2.929], [-3.239, 1.87, -2.929], [-4.858, 4.675, -2.929], [-4.858, -2.805, -2.296], [-6.478, 0.0, -2.296], [-3.239, 0.0, -2.296], [-4.858, 2.805, -2.296], [0.0, 0.0, -2.296], [-1.619, 2.805, -2.296], [-3.239, 5.61, -2.296], [-4.858, -2.805, -0.316], [-6.478, 0.0, -0.316], [-3.239, 0.0, -0.316], [-4.858, 2.805, -0.316], [0.0, 0.0, -0.316], [-1.619, 2.805, -0.316], [-3.239, 5.61, -0.316], [-6.478, -3.74, 0.316], [-1.619, 4.675, 0.316], [-4.858, -0.935, 0.316], [-6.478, 1.87, 0.316], [-1.619, -0.935, 0.316], [-3.239, 1.87, 0.316], [-4.858, 4.675, 0.316], [-6.478, -3.74, 2.296], [-1.619, 4.675, 2.296], [-4.858, -0.935, 2.296], [-6.478, 1.87, 2.296], [-1.619, -0.935, 2.296], [-3.239, 1.87, 2.296], [-4.858, 4.675, 2.296], [-4.858, -2.805, 2.929], [-6.478, 0.0, 2.929], [-3.239, 0.0, 2.929], [-4.858, 2.805, 2.929], [0.0, 0.0, 2.929], [-1.619, 2.805, 2.929], [-3.239, 5.61, 2.929], [-4.836, -2.827, 4.96], [-6.515, 0.016, 4.942], [-3.243, -0.04, 4.955], [-4.832, 2.849, 4.928], [-0.026, -0.027, 4.9], [-1.579, 2.791, 4.898], [-3.258, 5.649, 4.972], [-6.47, -3.792, 5.507], [-1.666, 4.64, 5.472], [-4.903, -0.946, 5.445], [-6.474, 1.923, 5.445], [-1.595, -0.906, 5.649], [-3.212, 1.865, 5.411], [-4.834, 4.687, 5.598], [-3.393, -0.015, 7.871], [-6.743, 0.134, 7.83], [-4.906, -2.792, 7.978], [-5.065, -0.907, 7.533], [-1.632, -0.819, 7.698], [-6.393, 1.955, 7.429], [-6.406, -3.851, 7.467], [-3.148, 1.821, 7.384], [-7.61, 2.99, 8.65], [-4.814, 4.68, 7.743], [-4.718, 2.676, 8.074], [-1.543, 2.665, 8.141], [-1.729, 4.544, 7.487], [-3.127, 5.716, 8.176], [-0.892, 5.946, 9.841], [-2.056, -2.2, 10.116], [-1.848, -0.066, 10.379], [-3.909, 2.772, 9.948], [-1.151, 1.875, 9.965], [-5.012, -2.711, 10.062], [-3.254, -3.904, 10.392], [-5.769, -0.781, 10.388], [-3.89, 0.075, 10.056], [-6.865, 2.0, 11.066], [-2.242, 3.196, 11.23], [-6.143, -3.677, 11.736], [-2.341, 5.779, 11.804], [-4.279, 1.488, 11.779], [-4.826, 3.997, 12.891], [-6.386, -0.762, 12.876], [-1.532, 0.145, 12.886], [-2.092, 3.015, 13.786], [-3.723, -1.663, 13.584], [-6.94, 2.098, 13.739], [-5.881, -3.521, 14.582], [-2.634, 5.81, 14.614], [-4.251, 1.134, 14.588], [-4.806, 3.985, 15.523], [-6.385, -0.728, 15.528], [-1.571, 0.178, 15.522], [-2.101, 3.01, 16.484], [-3.717, -1.667, 16.322], [-6.946, 2.082, 16.397], [-5.889, -3.529, 17.3], [-2.631, 5.8, 17.324], [-4.243, 1.161, 17.307], [-4.764, 3.968, 18.231], [-6.427, -0.752, 18.217], [-1.562, 0.212, 18.166], [-2.1, 3.033, 19.168], [-3.766, -1.629, 19.091], [-6.93, 2.032, 19.078]]}, "structure_relaxed_in_r2scan": {"lattice_angstrom": [[-1.619, 8.415, 0.0], [-6.478, -5.61, 0.0], [0.566, -1.053, 35.216]], "species": ["Os", "Os", "Os", "Zr", "Zr", "Zr", "Os", "Os", "O", "Zr", "O", "Zr", "Zr", "O", "O", "O", "O", "O", "O", "Zn", "Zn", "Zn", "Zn", "Zn", "Zn", "Zn", "O", "O", "O", "O", "O", "O", "O", "Zn", "Zn", "Zn", "Zn", "Zn", "Zn", "Zn", "O", "O", "O", "O", "O", "O", "O", "Zn", "Zn", "Zn", "Zn", "Zn", "Zn", "Zn", "O", "O", "O", "O", "O", "O", "O", "Zn", "Zn", "Zn", "Zn", "Zn", "Zn", "Zn", "O", "O", "O", "O", "O", "O", "O", "Zn", "Zn", "Zn", "Zn", "Zn", "Zn", "Zn", "O", "O", "O", "O", "O", "O", "O", "Zn", "Zn", "Zn", "Zn", "Zn", "Zn", "Zn", "O", "O", "O", "O", "O", "O", "O", "Zn", "Zn", "Zn", "Zn", "Zn", "Zn", "Zn", "Zn", "Zn", "Zn", "O", "O", "O", "O", "O", "Zn", "O", "Zn", "Zn", "O", "Zn", "O", "O", "Zr", "O", "O", "O", "Zr", "Zr", "O", "Os", "Os", "Zr", "Zr", "Zr", "Os", "Os", "Os", "Zr", "Zr", "Zr", "Os", "Os", "Os", "Zr", "Zr", "Zr", "Os", "Os", "Os", "Zr", "Zr", "Zr", "Os", "Os", "Os", "Zr", "Zr", "Zr"], "cartesian_positions_angstrom": [[-6.398, -2.502, -15.247], [-4.814, 2.224, -15.269], [-3.165, 6.831, -15.137], [-2.164, 1.25, -14.434], [-5.371, 5.086, -14.32], [-7.129, 0.16, -14.129], [-7.291, 3.054, -13.626], [-4.127, -0.509, -13.644], [-0.935, 1.057, -12.681], [-5.063, 2.026, -12.629], [-1.042, 4.779, -12.393], [-6.549, -2.604, -12.379], [-1.664, -0.914, -12.236], [-3.34, 5.835, -10.853], [-5.09, -2.736, -10.852], [-4.608, 2.919, -10.853], [-1.406, 2.771, -10.662], [-2.996, -0.081, -10.677], [-1.717, 8.115, -10.469], [-1.692, 4.744, -10.393], [-4.965, 4.794, -10.333], [-4.954, -0.602, -10.279], [-3.067, 1.852, -10.164], [-6.566, 1.435, -10.087], [-6.434, -4.043, -9.928], [-1.676, -1.047, -9.543], [-4.865, 4.704, -8.308], [-1.648, 4.712, -8.324], [-4.829, -0.911, -8.238], [-3.206, 1.884, -8.187], [-6.469, 1.867, -8.131], [-6.442, -3.771, -8.025], [-1.642, -0.957, -7.7], [-4.848, 2.836, -7.614], [-6.482, -0.039, -7.577], [-4.81, -2.752, -7.557], [-1.596, 2.859, -7.572], [-3.332, 0.071, -7.423], [-3.25, 5.474, -7.449], [-8.015, 2.784, -7.363], [-4.846, -2.792, -5.572], [-6.483, -0.014, -5.59], [-3.268, 0.031, -5.469], [-4.853, 2.813, -5.608], [0.024, -0.003, -5.418], [-1.611, 2.822, -5.584], [-3.246, 5.562, -5.499], [-6.473, -3.715, -4.911], [-1.603, 4.672, -4.894], [-4.876, -0.939, -4.897], [-6.433, 1.847, -4.907], [-1.637, -0.949, -4.92], [-3.232, 1.916, -4.907], [-4.887, 4.654, -4.897], [-6.478, -3.74, -2.929], [-1.619, 4.675, -2.929], [-4.858, -0.935, -2.929], [-6.478, 1.87, -2.929], [-1.619, -0.935, -2.929], [-3.239, 1.87, -2.929], [-4.858, 4.675, -2.929], [-4.858, -2.805, -2.296], [-6.478, 0.0, -2.296], [-3.239, 0.0, -2.296], [-4.858, 2.805, -2.296], [0.0, 0.0, -2.296], [-1.619, 2.805, -2.296], [-3.239, 5.61, -2.296], [-4.858, -2.805, -0.316], [-6.478, 0.0, -0.316], [-3.239, 0.0, -0.316], [-4.858, 2.805, -0.316], [0.0, 0.0, -0.316], [-1.619, 2.805, -0.316], [-3.239, 5.61, -0.316], [-6.478, -3.74, 0.316], [-1.619, 4.675, 0.316], [-4.858, -0.935, 0.316], [-6.478, 1.87, 0.316], [-1.619, -0.935, 0.316], [-3.239, 1.87, 0.316], [-4.858, 4.675, 0.316], [-6.478, -3.74, 2.296], [-1.619, 4.675, 2.296], [-4.858, -0.935, 2.296], [-6.478, 1.87, 2.296], [-1.619, -0.935, 2.296], [-3.239, 1.87, 2.296], [-4.858, 4.675, 2.296], [-4.858, -2.805, 2.929], [-6.478, 0.0, 2.929], [-3.239, 0.0, 2.929], [-4.858, 2.805, 2.929], [0.0, 0.0, 2.929], [-1.619, 2.805, 2.929], [-3.239, 5.61, 2.929], [-4.831, -2.83, 4.954], [-6.516, 0.012, 4.934], [-3.245, -0.046, 4.941], [-4.826, 2.854, 4.92], [-0.027, -0.029, 4.891], [-1.575, 2.784, 4.891], [-3.256, 5.649, 4.964], [-6.462, -3.796, 5.52], [-1.67, 4.636, 5.477], [-4.903, -0.948, 5.463], [-6.47, 1.927, 5.446], [-1.592, -0.905, 5.666], [-3.212, 1.856, 5.416], [-4.827, 4.69, 5.622], [-3.389, -0.031, 7.918], [-6.754, 0.138, 7.817], [-4.902, -2.793, 8.009], [-5.065, -0.909, 7.535], [-1.621, -0.822, 7.696], [-6.37, 1.951, 7.42], [-6.394, -3.86, 7.477], [-3.138, 1.8, 7.381], [-7.56, 2.988, 8.658], [-4.806, 4.675, 7.761], [-4.694, 2.667, 8.086], [-1.538, 2.652, 8.127], [-1.731, 4.529, 7.489], [-3.109, 5.722, 8.213], [-0.92, 5.949, 9.817], [-2.055, -2.182, 10.126], [-1.824, -0.036, 10.393], [-3.89, 2.748, 9.963], [-1.168, 1.98, 9.996], [-5.022, -2.71, 10.072], [-3.248, -3.904, 10.394], [-5.784, -0.766, 10.383], [-3.874, 0.058, 10.074], [-6.847, 2.022, 11.054], [-2.281, 3.236, 11.218], [-6.114, -3.673, 11.749], [-2.364, 5.79, 11.794], [-4.304, 1.47, 11.776], [-4.858, 4.035, 12.884], [-6.358, -0.749, 12.848], [-1.536, 0.146, 12.875], [-2.12, 3.009, 13.768], [-3.734, -1.664, 13.552], [-6.948, 2.086, 13.736], [-5.896, -3.534, 14.57], [-2.637, 5.817, 14.62], [-4.266, 1.143, 14.581], [-4.799, 3.985, 15.536], [-6.406, -0.736, 15.542], [-1.57, 0.184, 15.521], [-2.105, 3.01, 16.487], [-3.729, -1.664, 16.302], [-6.955, 2.08, 16.394], [-5.887, -3.534, 17.287], [-2.644, 5.803, 17.332], [-4.258, 1.155, 17.289], [-4.756, 3.959, 18.238], [-6.441, -0.762, 18.214], [-1.554, 0.248, 18.153], [-2.102, 3.017, 19.189], [-3.763, -1.637, 19.073], [-6.924, 2.029, 19.082]]}}], "notes_on_the_results": {"notes": ["in cell 1 the two interfaces together hold much more O than the semiconductor's formula gives, as the search could add and remove atoms; a real contact with less O to draw on could have another barrier", "at electron barriers under 0.37 eV the Fermi level is inside r²SCAN's own conduction band, whose electrons may hold the barrier up", "a negative interface energy may mean that the two crystals gain by reacting, or may come from where a free chemical potential was put in its range. The barrier is that of the arrangements found, and another search could give a different one", "the search could add or remove atoms at the chemical potentials given, as if from a reservoir, and the interface energy includes what that gained; had the two crystals been their only source, with pure elements left over, the same cells would give 0.81 J/m², or less if those elements reacted in turn"]}, "run_times": ["structure search with the learned potential PET-MAD (162 atoms): 829 s on 16 vCPUs (AMD EPYC).", "r²SCAN relaxation in our DFT code (162 atoms): 172 s on 16 vCPUs (AMD EPYC).", "r²SCAN single point in our DFT code (162 atoms): 736 s on 16 vCPUs (AMD EPYC)."]}